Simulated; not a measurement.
{"formula": "CaNiAs", "space_group": "I4_1md", "property": "orbital make-up of the electronic states", "method": {"name": "r²SCAN, with Löwdin's projections of the states", "program": "our DFT code", "known_error": "In our tests on 61 crystals, our DFT code and VASP agreed within 0.05 eV on a centre and 1 point on a share nine times in ten, but another choice of orbitals often changes a share by 10 to 60% of itself, and typically moves a centre by 0.1 eV, or by 0.3 for an early metal's d and 0.7 for a metal's p."}, "notes": ["Our DFT code projects the states on free atoms' orbitals, made orthogonal by Löwdin's method, and our own script averages over energy, so counts and shares are approximate.", "A shell's centre is the mean energy of the middle 80% of its filled states, over all its element's atoms, and its marks are the means around their 10% and 90% points. Its count includes its share of the bonds, so a formally empty shell has one too.", "Energies are from the Fermi level, and states are counted down to −12 eV, or −17 for As 4s and As 4p. A shell may have gaps between its marks, so its centre is a mean and needn't be a level. Weight in a distant band can pull a mark far out, and the centre too.", "Densities of states are of both spins, and are converged to about 5%, except beside narrow peaks and in dips. Those at the Fermi level are averaged over about 0.1 eV, so beside a steep edge they take in its tail.", "The rest of the states lies in shells that aren't named, such as most elements' outer s, or in no orbital, as between the atoms. Most metals' empty p shells aren't projected on, so their neighbours' counts and shares take in part of that weight.", "The empty d shell of Ca is projected on for the shares, and not for the counts.", "The d shell of Ca is wide enough to take in part of the neighbours' states, so its weight at the Fermi level can be too high."], "values": {"filled_shells": {"Ni 3d": {"electrons_per_atom": 9.0, "centre_eV": -1.64, "lower_mark_eV": -3.3, "upper_mark_eV": -0.7}, "As 4s": {"electrons_per_atom": 1.7, "centre_eV": -11.27, "lower_mark_eV": -11.8, "upper_mark_eV": -8.6}, "As 4p": {"electrons_per_atom": 4.4, "centre_eV": -3.28, "lower_mark_eV": -4.9, "upper_mark_eV": -0.7}}, "states_at_the_fermi_level_per_eV_per_atom": 0.47, "mean_states_per_eV_per_atom_in_ranges_from_the_fermi_level": {"−1.5 to 0 eV": 1.11, "−0.3 to 0 eV": 0.61, "0 to 0.3 eV": 0.44, "0 to 1.5 eV": 0.35}, "shares_at_the_fermi_level_percent": {"Ni 3d": 48, "As 4p": 31, "Ca 3d": 13, "As 4s": 1, "the rest": 6}, "states_at_the_fermi_level_per_eV_per_atom_of_its_element": {"Ca 3d": 0.19, "Ni 3d": 0.68, "As 4s": 0.016, "As 4p": 0.43}}, "structure": {"cell": {"a": 4.063, "c": 13.806}, "sites": [["Ca", "4a", 0, 0, 0], ["Ni", "4a", 0, 0, 0.4149], ["As", "4a", 0, 0, 0.5826]], "relaxed_in": "r²SCAN", "starting_structure": "a calculated one from the Open Quantum Materials Database"}, "ground_state": {"method": "r²SCAN", "program": "our DFT code", "energy_above_hull_meV_per_atom": 6, "magnetic_order": "none"}, "notes_on_the_results": {"notes": ["Within 1.5 eV of the Fermi level the density of states, per eV and atom and averaged over about 0.1 eV, is highest (3.12) at the lower end of that range. Within 1.5 eV of the Fermi level it is lowest (0.24) at +1.15 eV.", "The remaining notes are on the crystal's structure and ground state.", "The crystal lies 6 meV per atom above another structure of this formula, one from our own calculations in space group P6_3/mmc."]}, "run_times": {"this_property": ["Our DFT code, r²SCAN single point with density of states, 2 runs (6 atoms, 9×9×9 k-mesh, 17×17×17 k-mesh for the density of states): 32 to 38 s each on 16 vCPUs (Intel Xeon).", "Of these, the runs added for the analysis of the shells (methods run: r²SCAN) used 10 vCPU-minutes.", "Of these, the runs added for the analysis of the Fermi level (methods run: r²SCAN) used 8.5 vCPU-minutes.", "A calculation may also rest on runs that weren't added for it."]}}